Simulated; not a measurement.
{"formula": "Co3CrSe4", "space_group": "P-43m", "property": "band gap", "method": {"name": "HSE06, without phonons or spin–orbit coupling", "program": "dft", "known_error": "In our tests on 44 magnetic insulators of 3d metals, HSE06 missed the measured gap, mostly an edge of absorption, by 0.7 eV on average, and was usually too wide."}, "notes": ["Whether the gap is direct is judged in the zone of the magnetic cell, which is twice as large as the crystal's primitive cell and folds its bands.", "HSE06 can open a false gap in a magnetic chalcogenide, pnictide or intermetallic compound of V, Cr, Fe, Co or Ni that is really a metal, or make a real gap far too wide: in one of our tests three times the measured one.", "The remaining notes are on the crystal's structure and ground state.", "r²SCAN's large moments can open a gap in a chalcogenide or pnictide of Fe, Co or Ni that is really a metal, as FeSe is, though a real gap may also be over twice as wide.", "r²SCAN can choose the wrong magnetic order, or give one to a crystal that really has none.", "r²SCAN puts the magnetic metals Cr, Fe and Co too low in energy beside many of their compounds, so this crystal's energy above the hull may be too high."], "caution": "Some of these results are doubtful; see the notes after them.", "values": {"band_gap_eV": 0.79, "gap_type": "direct", "least_direct_gap_eV": 0.79}, "structure": {"cell": {"a": 5.505}, "sites": [["Co", "3c", 0, 0.5, 0.5], ["Cr", "1b", 0.5, 0.5, 0.5], ["Se", "4e", 0.2465, 0.2465, 0.2465]], "relaxed_in": "r²SCAN", "starting_structure": "a calculated one from the Alexandria database"}, "ground_state": {"method": "r²SCAN", "program": "dft", "energy_above_hull_meV_per_atom": 123, "band_gap_eV": 0.24, "magnetic_order": "antiferromagnetic"}, "notes_on_the_results": {"notes": ["HSE06's state is the lower of two that were found with the d or f orbitals filled differently, by 16 meV per atom.", "The remaining notes are on the crystal's structure and ground state.", "In its magnetic order, a distortion strains the crystal by up to 2.1% and shifts atoms by up to 0.05 Å, which is averaged out in the structure that is given."]}, "run_times": {"this_property": ["HSE06 single point with band energies, 3 runs (16 atoms, 24 k-points, spin-polarised): from 1.8 min to 2.4 min (both of those: bands at 8 k-points) on 16 vCPUs (AMD EPYC), summing to 6.4 min.", "PBEsol+U single point, 2 runs (16 atoms, 12 k-points, spin-polarised): 12 to 13 s each on 4 vCPUs (AMD EPYC).", "PBEsol+U search for the lowest filling of the orbitals (16 atoms, 12 k-points, spin-polarised, light settings): 1.9 min on 4 vCPUs (AMD EPYC).", "Together these used 1.9 vCPU-hours."]}}